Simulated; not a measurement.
{"formula": "MnSnS2", "space_group": "R-3m", "property": "optical response and colour of a metal", "method": {"name": "r²SCAN", "program": "dft", "known_error": "In our tests on 21 metals, its reflectance near 633 nm missed the measured one by 4 percentage points in the median, but by 19 to 28 in copper, TiN and AuAl₂, and in an earlier test by 38 in VN."}, "notes": ["The spectrum is that of independent particles, without local fields or spin–orbit coupling. The free electrons' damping isn't calculated, but taken as 0.1 eV. The transitions between bands are smeared by 0.1 eV, and their lifetimes, which would smooth peaks and dips, are left out.", "A reflectance is a flat surface's at normal incidence, and the colour is that of its mirror reflection in daylight. They and ε are means over polarisations. The film is free-standing and has that mean ε, and the sunlight is AM1.5G. The sphere is far smaller than the wavelength, and a value for a range is a mean over photon energy.", "These are the figures of the magnetic order that is given, and can change much with that order. The plasma energy and colour can be far off if the moments are false.", "The lowest plasmon is taken as the first energy at which ε₁ rises through zero with an ε₂ under 2, or under 5 if that zero is sharp. The strongest peak of energy loss can lie far higher. Over 8 eV ε₁ often grazes zero, so the plasmon can be many eV wide, and another zero could have counted. Its energy hasn't been tested against measurement.", "The remaining notes are on the crystal's structure and ground state.", "Without a U, r²SCAN can turn an insulating sulfide or selenide with moments into a metal, as r²SCAN did GaV₄S₈ in our tests, though most such metals had no gap in HSE06 either.", "r²SCAN can give a metal moments that are too large, or that the real one lacks, and can choose the wrong order."], "values": {"unscreened_plasma_energy_of_free_electrons_eV": 4.99, "least_unscreened_plasma_energy_over_polarisations_eV": 3.75, "polarisation_of_plasmon_and_onset": "across c", "lowest_plasmon_eV": 18.66, "interband_onset_eV": null, "reflectance_percent": {"450 nm": 48, "550 nm": 53, "633 nm": 52, "650 nm": 52}, "permittivity_at_633_nm": {"ε1": -2.5, "ε2": 12}, "interband_ε2": {"0.5 eV": 44, "0.75 eV": 21, "1 eV": 16, "1.25 eV": 13, "1.5 eV": 13, "2 eV": 12, "3 eV": 7.1, "5 eV": 5.5}, "plasmonic_quality_−ε1/ε2_at_633_nm": 0.21, "colour_CIELAB": {"L*": 77, "a*": -1, "b*": 6, "C*": 6}, "sunlight_absorbed_by_an_opaque_piece_percent": 42, "daylight_through_a_10_nm_film_percent": 38, "width_of_hyperbolic_range_eV": 0.0, "absorption_of_a_small_sphere_in_water_um2_per_um3": {"400 to 700 nm": 25, "700 to 1350 nm": 8.3}, "mean_interband_ε2_from_800_to_2500_nm": 19}, "structure": {"cell": {"a": 3.46, "c": 24.651}, "sites": [["Mn", "3a", 0, 0, 0], ["Sn", "3b", 0, 0, 0.5], ["S", "6c", 0, 0, 0.3877]], "relaxed_in": "r²SCAN", "starting_structure": "a calculated one from the Alexandria database"}, "ground_state": {"method": "r²SCAN", "program": "dft", "energy_above_hull_meV_per_atom": 195, "magnetic_order": "ferromagnetic"}, "notes_on_the_results": {"notes": ["The free electrons' plasma energy is 4.99 eV (5.5 across c and 3.7 along c). The plasmon is given for light polarised across c, where the crystal conducts best. That polarisation's ε₁ first rises through zero at 5.70 eV, but with an ε₂ of 2.8 that is too damped to count as a plasmon. With such a loss a zero counts only if its width is under a fifth of its energy, and this one's width is 3.88 eV. The lowest zero that is sharp, or has little loss, is the plasmon at 18.66 eV.", "Up to 8 eV, the mean ε₂ of the transitions between bands has a local peak of 5.1 at 6.3 eV. For light polarised across c, the ε₂ of the transitions between bands is already over 1 at 0.3 eV, the lowest energy that is looked at, so no onset is given. A clear window, in which it stays under 1 just above the plasmon, is looked for only where the plasmon lies under 5 eV.", "At 633 nm, by axis, ε is −7.3 + 14i across c and 7.0 + 8.8i along c. Depending on the polarisation, it reflects 61% across c and 34% along c, a contrast of 27 points.", "The absorption of a small sphere of it in water has no strong, clear peak between 0.5 and 5 eV, but rises to 86 μm² per μm³ by 5 eV. The sphere's plasmon needs ε₁ near −3.5 and a small ε₂.", "From 1.28 eV to 4.44 eV, ε₁ is negative for one polarisation and positive for another, and that is the widest of several such stretches. But to count as hyperbolic it has to be larger in size than ε₂ in both, and no such range is 0.05 eV wide. Within that stretch it comes nearest at 2.12 eV, where ε is −7.7 + 12i across c and 8.0 + 12i along c."]}, "run_times": {"this_property": ["r²SCAN single point with independent-particle optics (4 atoms, 3,136 k-points, 54 bands, k·p interpolation between the k-points, spin-polarised): 35 s on 16 vCPUs (AMD EPYC)."]}}